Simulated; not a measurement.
{"formula": "RbCO", "space_group": "I4/mmm", "property": "orbital make-up of the electronic states", "method": {"name": "r²SCAN, with Löwdin's projections of the states", "program": "our DFT code", "known_error": "In our tests on 61 crystals, our DFT code and VASP agreed within 0.05 eV on a centre and 1 point on a share nine times in ten, but another choice of orbitals often changes a share by 10 to 60% of itself, and typically moves a centre by 0.1 eV, or by 0.3 for an early metal's d and 0.7 for a metal's p."}, "notes": ["Our DFT code projects the states on free atoms' orbitals, made orthogonal by Löwdin's method, and our own script averages over energy, so counts and shares are approximate.", "A shell's centre is the mean energy of the middle 80% of its filled states, over all its element's atoms, and its marks are the means around their 10% and 90% points. Its count includes its share of the bonds, so a formally empty shell has one too.", "What a shell has below the lowest energy that is counted, as in the 2s bands of N, O and F, is left out, so its count can be short.", "Energies are from the valence-band top, and states are counted down to −12 eV, or −17 for Rb 4p. A shell may have gaps between its marks, so its centre is a mean and needn't be a level. Weight in a distant band can pull a mark far out, and the centre too.", "The shares of the highest filled and the lowest empty state are means over any states that are degenerate with them. Those within 0.3 eV can differ, since a flatter band nearby can outweigh that state.", "These states are calculated without spin–orbit coupling, which would split Rb 4p.", "The remaining notes are on the crystal's structure and ground state.", "The gap in r²SCAN is typically 20 to 30% too narrow, by our tests."], "caution": "Some of these results are doubtful; see the notes after them.", "values": {"filled_shells": {"Rb 4p": {"electrons_per_atom": 6.0, "centre_eV": -11.16, "lower_mark_eV": -11.5, "upper_mark_eV": -10.7}, "C 2p": {"electrons_per_atom": 2.5, "centre_eV": -3.82, "lower_mark_eV": -6.7, "upper_mark_eV": -0.2}, "O 2p": {"electrons_per_atom": 4.9, "centre_eV": -4.69, "lower_mark_eV": -7.6, "upper_mark_eV": -0.3}}, "shares_within_0.3_eV_of_the_valence_band_top_percent": {"O 2p": 51, "C 2p": 46, "the rest": 3}, "shares_within_0.3_eV_of_the_conduction_band_bottom_percent": {"C 2p": 2, "the rest": 97}, "shares_of_the_highest_filled_state_percent": {"O 2p": 50, "C 2p": 48, "the rest": 2}, "shares_of_the_lowest_empty_state_percent": {"C 2p": 2, "the rest": 98}}, "structure": {"cell": {"a": 4.126, "c": 12.999}, "sites": [["Rb", "4e", 0, 0, 0.1388], ["C", "4e", 0, 0, 0.4526], ["O", "4e", 0, 0, 0.3529]], "relaxed_in": "r²SCAN", "starting_structure": "a calculated one from the Materials Cloud three-dimensional crystals database, as copied in the data set Massive Atomic Diversity"}, "ground_state": {"method": "r²SCAN", "program": "our DFT code", "energy_above_hull_meV_per_atom": 353, "magnetic_order": "none"}, "notes_on_the_results": {"notes": ["The highest energy at which Rb 4p holds most of the states is −10.80 eV, and the next band begins 2.95 eV above that.", "The rest of the states lies in shells that aren't named, such as most elements' outer s, or in no orbital, as between the atoms. At the conduction-band bottom it is so large that the named shells are a poor description. Most metals' empty p shells aren't projected on, so their neighbours' counts and shares take in part of that weight."]}, "run_times": {"this_property": ["Our DFT code, r²SCAN single point with density of states (6 atoms, 7×7×7 k-mesh, 14×14×14 k-mesh for the density of states): 7 s on 16 vCPUs (AMD EPYC)."]}}